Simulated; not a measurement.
{"fragment": "Zn(N(CH3)2)", "formula": "ZnC2H6N", "face": "W(110)", "about": "Part of a network of reactions for the thermal atomic layer deposition of W on itself. The slab was cut from the crystal at rev-vdW-DF2's lattice (a = 3.172 Å), and is 6.7 Å thick, with its lowest 50% of atoms held. In rev-vdW-DF2's tests of this slab with Cl, CO and an adatom, a finer k-mesh than the energies' moved an energy of adsorption by up to 0.04 eV (2.1%), a wider cell (where the site was the same) by 0.010 eV (0.5%), and more held layers by 0.02 eV (0.8%), where the percentages are of those energies' mean size.", "method": "Plane-wave PAW DFT. rev-vdW-DF2 made the structures and vibrations, from starts that learned potentials proposed, and r²SCAN+rVV10, optB88-vdW and RPBE are single points on those structures. optB88-vdW is close kin to rev-vdW-DF2, so their agreement shows little, and RPBE has no dispersion, so it binds large fragments too weakly. A star marks what is adsorbed. Each fragment is alone in its cell on a clean face, where a film that grows is crowded and rough. Energies are electronic, with no zero-point energy unless they say so. The slab is W64, with its lowest 32 atoms held, in a cell of 1.14 nm² by 25 Å, with a dipole correction. Its k-mesh is 3×3 for structures and 3×3 for energies, which are extrapolated from a Gaussian smearing of 0.2 eV. Each energy had a search for lower electronic states. rev-vdW-DF2's also tested for a magnet, and the other methods have spin only where it found one. Free molecules and solids were relaxed in rev-vdW-DF2 too, in cells and meshes of their own, and each method has one cutoff for them and the slab. Atoms count as bonded within 1.22 times the sum of their covalent radii plus 0.1 Å, and hollows of different stacking aren't told apart. Wavenumbers are with the slab held still, so by the reduced mass the stretch of a bond to one of its atoms is too low, by up to about half where that atom is much the lighter.", "search": "The learned potential PET-MAD relaxed 112 starts, which were made by docking it at random sites. It then tried 64 changes to the lowest. Another learned potential relaxed 144 more starts. DFT relaxed 5 of the proposed structures.", "known_errors": ["Against 9 binding energies of H, O and small molecules on Ru, Rh and Ir, derived from measurements, the mean absolute error was 0.33 eV (29% of the mean size) in rev-vdW-DF2, 0.49 (43%) in r²SCAN+rVV10, 0.33 (29%) in optB88-vdW and 0.29 (25%) in RPBE. In rev-vdW-DF2, all of them were too strong. RPBE's error is mostly that of NH₃ and two alkanes, which it binds too weakly or not at all. In rev-vdW-DF2, 7 differences between them of over 0.2 eV (0.61 on average) were 25% off, and 100% had the right sign. So rev-vdW-DF2 missed our pass mark (0.2 eV and 25%, with differences under 50% off and 85% right in sign). Trends between faces are barely tested. No measured case had a halogen, a precursor or a large ligand, or was on Mo or a compound.", "In all 26 whole reactions that were checked against tabulated enthalpies (of metal halides, carbonyls and RuO₄), all four methods put the way from the gaseous precursor to the film too far uphill, by a mean 1.6 to 1.9 eV a molecule (47% to 57% of the mean size). Their spread doesn't show this error, and how it's shared among the steps is unknown.", "A random 75 early fragments were searched again, about three times as hard and from another seed. In rev-vdW-DF2 that found a state over 0.1 eV lower (3% of a mean formation energy) in 6 of them, by at most 0.8 eV. The larger ones among them had had about 50 to 65 starts on PET-MAD, where later ones have 112."], "first_starts_that_became_something_else_on_PET-MAD": {"Zn* + N(CH3)2*": 5}, "formation_energy_eV": {"reaction": "Zn(solid) + 2 CH4(g) + NH3(g) → Zn(N(CH3)2)* + 2.5 H2(g)", "rev-vdW-DF2": 0.56, "r²SCAN+rVV10": 0.74, "optB88-vdW": 0.5, "RPBE": 1.72, "range": "1.22 eV, 139% of their mean size (0.24 eV without RPBE)", "signs": "agree"}, "in_rev-vdW-DF2": {"bonded": "Zn to 4 W; N to 1 W", "bonds_to_the_slab_Å": {"Zn1–W(s)": [2.66, 2.66, 2.85, 2.93], "N6–W(s)": [2.17]}, "own_bonds_Å": {"Zn1–N6": 2.14, "C2–N6": 1.48, "N6–C7": 1.48}, "bader_charge_e": -0.32, "bader_charges_e": {"Zn1": 0.16, "C2": 0.3, "N6": -1.09, "C7": 0.3}, "work_function_eV": {"clean": 5.02, "with_it": 4.35}, "d_band_centre_of_the_bonded_atoms_when_clean_eV": 0.0, "largest_move_of_a_slab_atom_Å": 0.22, "wavenumbers_cm-1": "65 68 104 136 156 168 223 253 267 285 333 493 886 995 1064 1096 1104 1179 1369 1392 1407 1423 1424 1438 2869 2872 2927 2930 2978 2981", "poses_and_their_eV_above_it_on_the_structures_mesh": [["Zn to 4 W; N to 1 W", 0.0], ["Zn to 4 W; N to 1 W", 0.08], ["Zn to 4 W", 0.64]], "structure_Å": "Zn1 0.00 0.00 2.00; C2 1.37 -2.43 3.15; H3 0.51 -2.94 2.69; H4 1.10 -2.16 4.19; H5 2.22 -3.13 3.18; N6 1.72 -1.22 2.38; C7 2.74 -0.48 3.15; H8 3.69 -1.04 3.18; H9 2.40 -0.32 4.19; H10 2.94 0.50 2.69; W(s) -0.89 -1.43 -0.05; W(s) -1.72 1.22 0.08; W(s) 1.90 -1.35 0.22; W(s) 1.05 1.32 -0.05"}, "run_times": ["a search for a fragment's poses with the learned potential PET-MAD (74 atoms): 246 s on 16 vCPUs (AMD EPYC).", "relaxations with a learned potential, and not DFT (74 atoms): 16 s on one shared H100.", "rev-vdW-DF2 relaxation of a slab, 6 runs (64 to 74 atoms): 78 to 554 s each on 16 vCPUs (AMD EPYC, Intel Xeon).", "rev-vdW-DF2 single point on a slab, with a search for lower electronic states, 3 runs (64 to 74 atoms): 122 to 322 s each on 16 vCPUs (AMD EPYC, Intel Xeon).", "r²SCAN+rVV10 single point on a slab, with a search for lower electronic states, 2 runs (64 to 74 atoms): 151 to 158 s each on 16 vCPUs (AMD EPYC).", "optB88-vdW single point on a slab, with a search for lower electronic states, 2 runs (64 to 74 atoms): 45 to 123 s each on 16 vCPUs (AMD EPYC).", "RPBE single point on a slab, with a search for lower electronic states, 2 runs (64 to 74 atoms): 29 to 60 s each on 16 vCPUs (AMD EPYC).", "rev-vdW-DF2 force constants of an adsorbate by finite differences in the DFT code, 2 runs (74 atoms): 1,221 to 1,760 s each on 16 vCPUs (Intel Xeon)."]}